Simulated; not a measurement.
{"material": "amorphous SiO₂/largely crystalline HfO₂ with an oxide layer of 75% La and 25% Nb", "family": "dipole layers between amorphous silica and largely crystalline hafnia", "design": {"dopant": "Nb", "codopant": "La", "share": 75}, "added_cations_1e14_per_cm2": {"La": 5.44, "Nb": 1.81}, "method": "Learned potentials made this structure. NEP89 quenched the two films, and PET-MAD relaxed them, and then, with every mass set to 25 u, melted the middle of the stack at 5000 K, held it at 3200 K for 4.5 ps, cooled it to 1400 K in 9 ps and then to 100 K, and relaxed it. r²SCAN at 500 eV (PAW, Γ point, dipole correction) then relaxed it for up to 12 steps, towards 0.12 eV/Å. Atoms tagged 0 stayed where the potentials put them, and those tagged 2 moved as one body. The undoped stacks' and crystalline oxides' values were calculated beforehand in the DFT code, with the same PAW files. A threshold shift is the vacuum step of a blank, which is the same stack with a layer of HfO₂, less this stack's.", "check_against_measurements": "This method missed its check: for six elements, differences between mean shifts were 0.32 V off, where 0.25 was allowed and predicting no change gives 0.44. That supports a large change's direction, and not its size. The other quantities are unchecked. No measured shift was compared for Nb.", "limits": "There is no silicon channel, gate metal or fixed charge, and the layer was put at the interface by hand. The potentials have no explicit long-range electrostatics. PET-MAD's energies favour large dipoles more than r²SCAN's do, so it probably exaggerates differences between layers. The slab's free faces can set its gap. The melt's height is fixed by an assumed volume for each oxide, which the added thickness mostly repeats.", "note": "This is one small glass. Its step scatters from glass to glass by 0.6 to 1.2 V, depending on the layer, so only the mean of many is a prediction. A state's shares are as the DFT code divides it among the atoms, and another division would give other shares.", "zero_of_the_shifts": "The blank only adds HfO₂ to HfO₂, which should shift nothing, yet its vacuum step lies 0.26 ± 0.05 V from that of the stack with no layer, for an unknown cause. So the zero of these shifts is unsure by about that much, and those from the blank were mostly more negative than the measured ones.", "threshold_shift_of_all_cells_V": {"mean": -0.548, "standard_error": 0.065, "cells": 128, "mean_from_the_stack_with_no_layer": -0.283}, "r2SCAN": {"vacuum_step_hafnia_less_silica_eV": -0.545, "slab_gap_eV": 3.775, "highest_filled_state_shares": {"O": 0.96, "Si": 0.0, "Hf": 0.04, "La": 0.0, "Nb": 0.0}, "lowest_empty_state_shares": {"O": 0.34, "Si": 0.01, "Hf": 0.04, "La": 0.07, "Nb": 0.54}, "threshold_shift_V": -1.014, "largest_force_left_eV_per_angstrom": 0.087, "dopants": {"La": {"effective_coordination_number": 5.78, "oxygen_bond_angstrom": 2.433, "share_of_its_oxygens_on_Si": 0.24, "share_of_its_oxygens_on_Hf": 0.64}, "Nb": {"effective_coordination_number": 3.93, "oxygen_bond_angstrom": 1.86, "share_of_its_oxygens_on_Si": 0.25, "share_of_its_oxygens_on_Hf": 0.25}}, "Si_O_Si_bridges": 44, "oxygens_on_one_Si": 8, "O_O_bonds": 0}, "structure_from_the_learned_potentials": {"cell_angstrom": [10.5, 10.5, 30.0], "elements": "O O Si O O O O Si Si O O Si O O O Si O O Si Si Si O O Si O O O Si O O Si Si O O O O O Si Si O O O Si Si O O Si O O Si O O O O O O O O O Si O Si Si O O O O Si Si O O Si O Hf O Hf O Hf Hf O O Hf Hf O O O O Hf O O O O O O O Hf O Hf O Hf O Hf O O Hf O O Hf O O O Hf O Hf O O O O O Hf O O O Hf O O O O Hf Hf O Hf Hf Hf O O O Hf O O O O O Hf O O O La La Nb O O O Nb La O O O O O La La La O O O", "tags": "0111010001010011100100100000110011000100101011101110101000011010111101111122111211212222112221121111121221112222222211111211121212211212222112221111111111111111111111", "positions_angstrom": [[2.293, 9.936, 7.429], [7.963, 0.726, 10.179], [5.438, 7.662, 12.269], [2.783, 5.334, 11.124], [10.026, 10.475, 7.634], [8.409, 6.308, 15.706], [7.614, 9.796, 6.325], [3.198, 8.731, 6.834], [0.568, 2.601, 8.902], [4.139, 2.106, 18.656], [9.346, 1.275, 5.537], [5.5, 0.126, 12.54], [1.461, 1.271, 8.91], [9.196, 4.045, 5.669], [5.901, 3.562, 11.955], [7.003, 6.641, 9.858], [7.447, 3.737, 15.926], [6.15, 9.936, 8.481], [1.002, 10.329, 8.328], [7.355, 4.253, 12.03], [3.392, 6.002, 7.711], [3.493, 7.612, 7.987], [7.66, 4.781, 13.541], [0.441, 7.893, 6.034], [5.853, 1.203, 6.519], [0.282, 7.858, 7.676], [1.754, 5.787, 7.777], [6.083, 5.442, 6.976], [7.48, 5.352, 10.812], [5.554, 0.28, 10.913], [0.398, 6.431, 8.486], [9.341, 2.633, 6.458], [8.316, 7.687, 9.685], [3.723, 2.924, 10.707], [2.081, 8.043, 5.762], [0.166, 2.857, 7.36], [4.703, 9.292, 6.353], [2.995, 4.179, 9.973], [6.062, 10.117, 6.864], [10.09, 9.16, 5.453], [2.554, 3.33, 16.137], [6.029, 2.026, 8.98], [3.198, 5.416, 12.694], [9.2, 10.286, 6.229], [0.396, 9.417, 9.637], [1.512, 3.765, 9.499], [10.263, 10.012, 12.482], [9.614, 5.577, 7.89], [10.042, 0.928, 11.748], [4.466, 2.867, 12.164], [9.737, 2.601, 9.772], [6.267, 6.156, 8.419], [4.797, 9.133, 12.649], [4.55, 5.86, 6.51], [0.828, 0.631, 15.814], [10.116, 6.56, 5.522], [7.469, 5.895, 6.203], [5.995, 3.833, 6.98], [8.076, 2.392, 7.438], [6.43, 0.581, 9.632], [4.5, 1.416, 12.884], [9.087, 5.544, 6.314], [8.961, 1.784, 10.896], [3.85, 4.76, 8.68], [9.611, 8.731, 11.71], [4.274, 6.619, 12.826], [5.8, 7.392, 10.69], [9.837, 8.233, 10.175], [6.465, 2.39, 7.462], [8.337, 2.931, 11.873], [0.235, 6.839, 10.028], [7.321, 5.17, 15.15], [4.45, 4.753, 18.822], [8.079, 5.321, 20.376], [4.59, 0.488, 22.538], [8.082, 1.75, 24.116], [2.841, 7.06, 20.486], [4.712, 5.949, 20.395], [2.832, 3.499, 19.363], [6.328, 2.901, 24.545], [2.743, 9.26, 15.568], [6.294, 10.175, 17.343], [9.829, 4.336, 23.014], [1.575, 10.159, 18.618], [4.59, 5.738, 22.532], [9.836, 0.46, 24.491], [1.079, 0.494, 22.533], [4.584, 6.998, 24.114], [9.919, 1.687, 20.16], [0.865, 7.428, 18.717], [9.838, 8.151, 24.543], [8.086, 8.466, 22.73], [4.587, 8.465, 22.725], [5.546, 1.309, 16.663], [8.999, 5.297, 18.444], [4.583, 1.75, 24.116], [6.517, 9.763, 20.939], [7.921, 1.202, 20.569], [7.691, 0.115, 18.89], [8.082, 8.513, 20.131], [10.389, 8.432, 15.97], [1.08, 1.751, 24.115], [6.649, 6.934, 20.062], [1.079, 3.218, 22.724], [1.082, 7.001, 24.11], [2.828, 9.79, 20.838], [1.169, 4.698, 18.994], [10.015, 3.33, 18.837], [6.339, 0.46, 24.488], [4.582, 3.212, 22.722], [2.832, 5.708, 24.476], [9.835, 9.588, 23.017], [8.078, 5.744, 22.533], [2.831, 4.331, 23.011], [8.08, 3.217, 22.726], [1.074, 5.741, 22.53], [6.077, 1.885, 20.406], [9.4, 6.986, 20.57], [1.274, 9.645, 13.0], [2.702, 8.464, 19.052], [4.548, 9.97, 18.668], [2.833, 8.148, 24.542], [1.357, 2.185, 18.711], [4.53, 0.681, 20.345], [0.061, 3.321, 14.498], [6.333, 5.709, 24.49], [3.818, 7.405, 17.891], [6.333, 8.15, 24.547], [9.752, 6.771, 17.296], [6.338, 9.584, 23.019], [8.091, 0.493, 22.535], [1.27, 0.756, 20.369], [0.865, 6.129, 20.379], [6.331, 4.335, 23.016], [6.223, 4.61, 20.934], [9.83, 2.902, 24.543], [2.833, 0.459, 24.484], [8.084, 6.998, 24.118], [2.832, 2.9, 24.542], [8.04, 3.229, 19.575], [9.939, 4.504, 20.9], [1.085, 8.468, 22.72], [9.829, 5.71, 24.486], [2.836, 9.584, 23.017], [9.58, 10.148, 13.951], [9.588, 9.758, 20.803], [6.741, 7.442, 13.137], [3.062, 1.07, 16.874], [6.172, 3.249, 18.039], [1.036, 9.538, 14.945], [9.449, 2.284, 17.259], [8.024, 0.014, 16.221], [8.596, 8.249, 18.178], [1.367, 4.356, 15.176], [7.82, 8.654, 14.647], [2.967, 4.625, 20.971], [3.659, 3.905, 13.133], [2.856, 1.9, 20.781], [5.831, 5.69, 15.435], [0.635, 5.547, 16.356], [8.609, 1.957, 14.948], [9.808, 10.457, 17.747], [4.223, 7.207, 15.735], [6.844, 0.203, 13.395], [2.124, 5.695, 13.893], [5.893, 8.757, 16.057]]}, "structure_after_r2SCAN": {"cell_angstrom": [10.5, 10.5, 30.0], "elements": "O O Si O O O O Si Si O O Si O O O Si O O Si Si Si O O Si O O O Si O O Si Si O O O O O Si Si O O O Si Si O O Si O O Si O O O O O O O O O Si O Si Si O O O O Si Si O O Si O Hf O Hf O Hf Hf O O Hf Hf O O O O Hf O O O O O O O Hf O Hf O Hf O Hf O O Hf O O Hf O O O Hf O Hf O O O O O Hf O O O Hf O O O O Hf Hf O Hf Hf Hf O O O Hf O O O O O Hf O O O La La Nb O O O Nb La O O O O O La La La O O O", "tags": "0111010001010011100100100000110011000100101011101110101000011010111101111122111211212222112221121111121221112222222211111211121212211212222112221111111111111111111111", "positions_angstrom": [[2.293, 9.936, 7.429], [7.956, 0.696, 10.145], [5.452, 7.671, 12.221], [2.793, 5.362, 11.076], [10.026, 10.475, 7.634], [8.349, 6.419, 15.464], [7.614, 9.796, 6.325], [3.198, 8.731, 6.834], [0.568, 2.601, 8.902], [4.093, 2.248, 18.368], [9.346, 1.275, 5.537], [5.484, 0.147, 12.479], [1.461, 1.271, 8.91], [9.196, 4.045, 5.669], [5.861, 3.568, 11.88], [6.999, 6.659, 9.833], [7.548, 3.799, 15.76], [6.15, 9.936, 8.481], [1.002, 10.329, 8.328], [7.323, 4.24, 11.927], [3.392, 6.002, 7.711], [3.493, 7.612, 7.987], [7.651, 4.787, 13.407], [0.441, 7.893, 6.034], [5.853, 1.203, 6.519], [0.282, 7.858, 7.676], [1.754, 5.787, 7.777], [6.083, 5.442, 6.976], [7.468, 5.334, 10.722], [5.492, 0.3, 10.859], [0.398, 6.431, 8.486], [9.341, 2.633, 6.458], [8.316, 7.69, 9.638], [3.679, 2.911, 10.686], [2.081, 8.043, 5.762], [0.166, 2.857, 7.36], [4.703, 9.292, 6.353], [2.982, 4.181, 9.962], [6.062, 10.117, 6.864], [10.09, 9.16, 5.453], [2.555, 3.478, 16.048], [6.029, 2.026, 8.98], [3.206, 5.462, 12.645], [9.2, 10.286, 6.229], [0.408, 9.406, 9.62], [1.496, 3.776, 9.489], [10.32, 10.04, 12.362], [9.614, 5.577, 7.89], [10.098, 0.949, 11.61], [4.429, 2.879, 12.137], [9.701, 2.63, 9.712], [6.267, 6.156, 8.419], [4.829, 9.143, 12.614], [4.55, 5.86, 6.51], [0.953, 0.571, 15.564], [10.116, 6.56, 5.522], [7.469, 5.895, 6.203], [5.995, 3.833, 6.98], [8.076, 2.392, 7.438], [6.418, 0.581, 9.62], [4.476, 1.426, 12.856], [9.087, 5.544, 6.314], [8.952, 1.776, 10.826], [3.85, 4.76, 8.68], [9.577, 8.76, 11.659], [4.316, 6.617, 12.774], [5.788, 7.424, 10.627], [9.826, 8.232, 10.146], [6.465, 2.39, 7.462], [8.291, 2.899, 11.802], [0.228, 6.838, 10.024], [7.333, 5.214, 14.995], [4.325, 4.898, 18.367], [7.962, 5.46, 20.02], [4.467, 0.656, 22.165], [7.959, 1.918, 23.744], [2.614, 7.272, 20.323], [4.564, 6.17, 19.94], [2.738, 3.665, 18.961], [6.205, 3.069, 24.173], [2.748, 9.037, 15.541], [6.261, 10.294, 17.037], [9.705, 4.503, 22.642], [1.505, 10.296, 18.348], [4.466, 5.906, 22.16], [9.712, 0.627, 24.118], [0.956, 0.661, 22.16], [4.461, 7.165, 23.741], [9.851, 1.848, 19.823], [0.876, 7.544, 18.337], [9.715, 8.318, 24.171], [7.962, 8.634, 22.358], [4.464, 8.632, 22.352], [5.499, 1.41, 16.331], [8.861, 5.385, 18.108], [4.46, 1.918, 23.744], [6.379, 9.905, 20.566], [7.859, 1.349, 20.209], [7.614, 0.23, 18.555], [7.97, 8.645, 19.782], [10.359, 8.432, 15.697], [0.957, 1.918, 23.743], [6.605, 7.088, 19.709], [0.956, 3.385, 22.351], [0.958, 7.169, 23.738], [2.755, 9.967, 20.508], [1.043, 4.842, 18.641], [9.923, 3.452, 18.468], [6.216, 0.628, 24.116], [4.459, 3.38, 22.349], [2.709, 5.876, 24.103], [9.712, 9.755, 22.644], [7.955, 5.911, 22.161], [2.708, 4.499, 22.639], [7.957, 3.384, 22.353], [0.951, 5.909, 22.158], [6.013, 2.039, 20.114], [9.337, 7.13, 20.175], [1.334, 9.616, 12.81], [2.635, 8.636, 18.888], [4.424, 10.151, 18.296], [2.709, 8.316, 24.169], [1.283, 2.317, 18.37], [4.469, 0.865, 20.003], [0.178, 3.24, 14.2], [6.21, 5.876, 24.117], [4.143, 7.477, 18.256], [6.209, 8.318, 24.174], [9.718, 6.86, 17.055], [6.215, 9.751, 22.647], [7.967, 0.66, 22.162], [1.198, 0.966, 20.036], [0.77, 6.255, 20.056], [6.208, 4.503, 22.644], [6.084, 4.786, 20.506], [9.707, 3.07, 24.171], [2.709, 0.626, 24.111], [7.961, 7.166, 23.745], [2.708, 3.067, 24.169], [7.956, 3.318, 19.203], [9.819, 4.639, 20.547], [0.962, 8.635, 22.347], [9.706, 5.877, 24.113], [2.712, 9.751, 22.644], [9.656, 10.217, 13.816], [9.456, 9.924, 20.45], [6.791, 7.403, 13.009], [3.06, 1.136, 16.639], [6.081, 3.4, 17.719], [1.13, 9.456, 14.757], [9.456, 2.308, 16.92], [7.96, 0.096, 15.925], [8.536, 8.372, 17.831], [1.348, 4.365, 14.972], [7.872, 8.706, 14.445], [2.845, 4.814, 20.558], [3.633, 3.934, 13.099], [2.777, 2.091, 20.442], [5.809, 5.59, 15.369], [0.438, 5.491, 16.074], [8.597, 2.024, 14.659], [9.783, 10.521, 17.446], [4.32, 7.11, 15.97], [6.874, 0.267, 13.241], [2.088, 5.781, 13.772], [5.881, 8.734, 15.898]]}, "run_times": ["melt and quench of 2 cells with the learned potential PET-MAD, 64 runs (166 atoms): 2,450 to 6,468 s each on 4 vCPUs (AMD EPYC, Intel Xeon).", "r²SCAN relaxation, 128 runs (166 atoms): 124 to 1,191 s each on 16 vCPUs (AMD EPYC, Intel Xeon).", "HSE06 single point, 4 runs (166 atoms): 526 to 824 s each on 16 vCPUs (AMD EPYC, Intel Xeon)."]}